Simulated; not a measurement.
{"material": "amorphous SiO₂/largely crystalline HfO₂ with an oxide layer of 50% Rb and 50% Zr", "family": "dipole layers between amorphous silica and largely crystalline hafnia", "design": {"dopant": "Rb", "codopant": "Zr", "share": 50}, "added_cations_1e14_per_cm2": {"Rb": 3.63, "Zr": 3.63}, "method": "Learned potentials made this structure. NEP89 quenched the two films, and PET-MAD relaxed them, and then, with every mass set to 25 u, melted the middle of the stack at 5000 K, held it at 3200 K for 4.5 ps, cooled it to 1400 K in 9 ps and then to 100 K, and relaxed it. r²SCAN at 500 eV (PAW, Γ point, dipole correction) then relaxed it for up to 12 steps, towards 0.12 eV/Å. Atoms tagged 0 stayed where the potentials put them, and those tagged 2 moved as one body. The undoped stacks' and crystalline oxides' values were calculated beforehand in the DFT code, with the same PAW files. A threshold shift is the vacuum step of a blank, which is the same stack with a layer of HfO₂, less this stack's.", "check_against_measurements": "This method missed its check: for six elements, differences between mean shifts were 0.32 V off, where 0.25 was allowed and predicting no change gives 0.44. That supports a large change's direction, and not its size. The other quantities are unchecked. No measured shift was compared for Rb. No measured shift was compared for Zr.", "limits": "There is no silicon channel, gate metal or fixed charge, and the layer was put at the interface by hand. The potentials have no explicit long-range electrostatics. PET-MAD's energies favour large dipoles more than r²SCAN's do, so it probably exaggerates differences between layers. The slab's free faces can set its gap. The melt's height is fixed by an assumed volume for each oxide, which the added thickness mostly repeats.", "note": "This is one small glass. Its step scatters from glass to glass by 0.6 to 1.2 V, depending on the layer, so only the mean of many is a prediction. A state's shares are as the DFT code divides it among the atoms, and another division would give other shares.", "zero_of_the_shifts": "The blank only adds HfO₂ to HfO₂, which should shift nothing, yet its vacuum step lies 0.26 ± 0.05 V from that of the stack with no layer, for an unknown cause. So the zero of these shifts is unsure by about that much, and those from the blank were mostly more negative than the measured ones.", "threshold_shift_of_all_cells_V": {"mean": -1.13, "standard_error": 0.084, "cells": 127, "mean_from_the_stack_with_no_layer": -0.869}, "r2SCAN": {"vacuum_step_hafnia_less_silica_eV": 0.536, "slab_gap_eV": 3.191, "highest_filled_state_shares": {"Si": 0.0, "O": 0.95, "Hf": 0.05, "Rb": 0.0, "Zr": 0.0}, "lowest_empty_state_shares": {"Si": 0.0, "O": 0.37, "Hf": 0.62, "Rb": 0.0, "Zr": 0.01}, "threshold_shift_V": -1.696, "largest_force_left_eV_per_angstrom": 0.115, "dopants": {"Rb": {"effective_coordination_number": 5.52, "oxygen_bond_angstrom": 2.888, "share_of_its_oxygens_on_Si": 0.43, "share_of_its_oxygens_on_Hf": 0.52}, "Zr": {"effective_coordination_number": 5.74, "oxygen_bond_angstrom": 2.113, "share_of_its_oxygens_on_Si": 0.2, "share_of_its_oxygens_on_Hf": 0.8}}, "Si_O_Si_bridges": 47, "oxygens_on_one_Si": 3, "O_O_bonds": 0}, "structure_from_the_learned_potentials": {"cell_angstrom": [10.5, 10.5, 30.0], "elements": "Si Si O O Si O Si O Si Si O O O O O O Si O O Si O O Si O O O O O Si O O O O Si O O Si Si O O Si O Si Si O O Si Si O O O O O O Si O O O O O O O Si O O Si O Si Si O O Si O O O O O O Hf O Hf O O O Hf O O O O O O O Hf O O Hf O O O Hf O Hf Hf Hf Hf O Hf O Hf Hf O Hf O O O O O Hf O O Hf Hf O O Hf Hf O O O O O O O O O Hf Hf O O O Hf O Hf Hf O Rb Rb O Rb O O O Rb Zr O O Zr Zr O Zr O O", "tags": "010100001110000111011110010011111110011000011100010101100011100111101110222111122111211111221222111121221221211221212112212121111211122211211112111111111111111111", "positions_angstrom": [[4.026, 0.804, 6.313], [8.989, 4.24, 10.964], [7.85, 9.579, 5.466], [7.664, 6.811, 9.952], [6.425, 9.243, 6.224], [7.815, 1.216, 8.68], [9.622, 6.257, 6.142], [5.628, 2.714, 8.96], [4.717, 7.566, 11.182], [2.889, 2.323, 11.028], [1.232, 5.393, 11.987], [0.784, 2.546, 5.622], [5.471, 4.987, 5.673], [0.204, 5.222, 5.441], [9.85, 6.064, 7.76], [5.204, 7.629, 9.612], [6.97, 2.166, 9.699], [1.874, 9.791, 9.578], [6.724, 6.075, 7.734], [6.278, 6.469, 9.2], [10.056, 4.713, 9.862], [3.701, 3.63, 10.485], [0.801, 3.983, 12.623], [9.876, 7.841, 5.795], [8.093, 5.905, 5.632], [4.101, 8.939, 11.673], [2.8, 4.302, 5.561], [1.184, 4.244, 7.634], [7.613, 6.798, 11.565], [6.762, 1.862, 13.85], [1.676, 6.053, 9.41], [2.135, 1.832, 9.672], [6.536, 1.455, 11.075], [4.698, 3.991, 9.258], [5.632, 5.144, 9.877], [3.598, 0.368, 7.846], [8.024, 10.09, 8.59], [1.95, 6.418, 10.973], [6.054, 7.031, 12.035], [4.524, 2.376, 6.156], [1.084, 0.961, 5.925], [5.212, 10.276, 5.84], [9.383, 9.387, 6.036], [8.75, 9.446, 11.485], [9.868, 3.413, 12.046], [3.818, 1.237, 11.751], [1.238, 4.073, 6.022], [2.177, 0.593, 8.635], [4.113, 4.438, 7.813], [3.988, 2.04, 15.378], [6.049, 7.687, 5.826], [3.534, 6.447, 11.327], [2.629, 0.649, 5.444], [8.011, 9.487, 10.067], [6.72, 0.887, 12.578], [6.734, 9.429, 7.826], [9.28, 9.691, 7.642], [1.032, 0.646, 7.512], [7.906, 3.393, 10.157], [1.875, 2.85, 12.177], [1.263, 7.835, 11.247], [10.432, 10.447, 5.343], [4.257, 4.004, 6.256], [2.277, 0.519, 17.5], [8.233, 5.345, 11.936], [1.31, 9.426, 11.049], [10.262, 9.905, 11.238], [0.467, 5.274, 8.654], [3.714, 10.27, 12.617], [8.59, 7.96, 12.136], [2.034, 10.153, 12.273], [6.55, 6.152, 6.139], [5.536, 9.877, 23.845], [8.002, 8.458, 22.502], [2.986, 10.001, 23.958], [0.209, 2.03, 16.111], [4.515, 10.284, 19.472], [0.199, 1.128, 21.894], [1.811, 4.696, 19.128], [0.009, 10.028, 24.001], [9.838, 1.454, 23.648], [6.127, 1.545, 16.829], [0.304, 8.312, 21.973], [7.463, 6.996, 17.475], [9.604, 4.792, 23.515], [9.887, 7.12, 18.568], [5.37, 7.461, 19.071], [10.382, 4.345, 19.111], [2.24, 3.071, 20.264], [0.182, 4.899, 21.817], [3.097, 6.658, 23.886], [8.026, 4.606, 22.331], [2.768, 1.251, 19.291], [0.601, 3.117, 23.795], [8.47, 6.484, 23.976], [6.757, 10.062, 22.275], [2.29, 7.675, 15.388], [9.731, 9.483, 19.47], [5.443, 5.246, 21.886], [0.886, 8.314, 18.98], [5.565, 1.402, 22.039], [3.963, 8.482, 19.961], [4.241, 8.34, 23.396], [1.93, 3.113, 22.269], [6.18, 8.447, 16.652], [2.753, 8.367, 21.982], [1.642, 10.064, 22.352], [7.396, 0.061, 20.401], [4.292, 1.154, 23.649], [9.254, 1.008, 20.246], [1.841, 6.692, 20.051], [9.663, 8.133, 23.553], [0.41, 6.544, 23.857], [5.3, 8.528, 21.612], [2.831, 4.905, 22.041], [7.241, 4.518, 19.006], [5.818, 1.844, 24.657], [5.907, 5.682, 18.135], [2.037, 9.816, 20.15], [8.688, 3.064, 24.357], [6.967, 6.432, 22.458], [8.782, 4.612, 20.218], [8.076, 0.974, 22.927], [8.575, 2.726, 20.788], [4.36, 5.041, 23.55], [3.129, 6.324, 16.574], [7.046, 9.483, 18.134], [2.773, 8.126, 17.987], [4.635, 2.144, 18.84], [3.517, 3.118, 23.719], [0.573, 1.359, 19.278], [5.851, 4.352, 16.636], [3.826, 5.223, 18.299], [5.589, 6.87, 23.832], [2.771, 1.249, 22.127], [1.724, 6.568, 22.288], [4.457, 3.051, 16.998], [3.47, 10.164, 14.289], [6.049, 4.397, 24.337], [8.617, 1.24, 18.298], [2.658, 9.442, 16.234], [7.96, 6.647, 20.581], [8.233, 8.018, 19.133], [6.878, 2.911, 23.417], [0.653, 4.083, 14.203], [9.934, 7.164, 15.487], [8.236, 3.358, 16.337], [6.811, 9.487, 15.18], [5.096, 4.32, 13.502], [2.407, 3.051, 17.765], [4.602, 9.739, 16.634], [8.102, 0.005, 12.505], [10.433, 1.011, 13.605], [6.279, 0.788, 18.723], [5.451, 10.452, 12.978], [0.541, 9.28, 16.993], [10.498, 0.69, 17.535], [5.389, 0.568, 15.096], [1.278, 5.36, 17.093], [1.503, 3.666, 16.033], [3.257, 4.551, 15.58], [5.029, 6.832, 16.328]]}, "structure_after_r2SCAN": {"cell_angstrom": [10.5, 10.5, 30.0], "elements": "Si Si O O Si O Si O Si Si O O O O O O Si O O Si O O Si O O O O O Si O O O O Si O O Si Si O O Si O Si Si O O Si Si O O O O O O Si O O O O O O O Si O O Si O Si Si O O Si O O O O O O Hf O Hf O O O Hf O O O O O O O Hf O O Hf O O O Hf O Hf Hf Hf Hf O Hf O Hf Hf O Hf O O O O O Hf O O Hf Hf O O Hf Hf O O O O O O O O O Hf Hf O O O Hf O Hf Hf O Rb Rb O Rb O O O Rb Zr O O Zr Zr O Zr O O", "tags": "010100001110000111011110010011111110011000011100010101100011100111101110222111122111211111221222111121221221211221212112212121111211122211211112111111111111111111", "positions_angstrom": [[4.026, 0.804, 6.313], [9.051, 4.224, 11.019], [7.85, 9.579, 5.466], [7.714, 6.818, 9.917], [6.425, 9.243, 6.224], [7.815, 1.216, 8.68], [9.622, 6.257, 6.142], [5.628, 2.714, 8.96], [4.768, 7.604, 11.167], [2.926, 2.329, 11.008], [1.303, 5.387, 11.965], [0.784, 2.546, 5.622], [5.471, 4.987, 5.673], [0.204, 5.222, 5.441], [9.85, 6.064, 7.76], [5.251, 7.65, 9.593], [6.977, 2.165, 9.704], [1.915, 9.787, 9.573], [6.724, 6.075, 7.734], [6.309, 6.477, 9.204], [10.077, 4.648, 9.852], [3.702, 3.655, 10.463], [0.927, 3.998, 12.688], [9.876, 7.841, 5.795], [8.093, 5.905, 5.632], [4.176, 8.977, 11.674], [2.8, 4.302, 5.561], [1.184, 4.244, 7.634], [7.686, 6.843, 11.53], [6.85, 1.962, 13.707], [1.663, 6.077, 9.402], [2.156, 1.84, 9.652], [6.509, 1.361, 10.998], [4.715, 4.003, 9.258], [5.669, 5.145, 9.869], [3.598, 0.368, 7.846], [8.024, 10.09, 8.59], [1.998, 6.431, 10.964], [6.126, 7.081, 11.995], [4.524, 2.376, 6.156], [1.084, 0.961, 5.925], [5.212, 10.276, 5.84], [9.383, 9.387, 6.036], [8.828, 9.483, 11.462], [9.934, 3.497, 12.173], [3.886, 1.256, 11.7], [1.238, 4.073, 6.022], [2.177, 0.593, 8.635], [4.113, 4.438, 7.813], [4.18, 2.206, 15.514], [6.049, 7.687, 5.826], [3.588, 6.484, 11.27], [2.629, 0.649, 5.444], [8.069, 9.476, 10.051], [6.788, 0.903, 12.518], [6.734, 9.429, 7.826], [9.28, 9.691, 7.642], [1.032, 0.646, 7.512], [7.936, 3.338, 10.277], [1.896, 2.814, 12.147], [1.318, 7.848, 11.259], [10.432, 10.447, 5.343], [4.257, 4.004, 6.256], [2.757, 0.488, 17.529], [8.288, 5.388, 11.916], [1.384, 9.437, 11.064], [10.341, 9.934, 11.227], [0.467, 5.274, 8.654], [3.812, 10.327, 12.615], [8.66, 7.997, 12.102], [2.121, 10.167, 12.276], [6.55, 6.152, 6.139], [6.195, 10.012, 23.771], [8.661, 8.593, 22.429], [3.645, 10.135, 23.884], [0.868, 1.982, 16.035], [5.135, 10.421, 19.357], [0.843, 1.275, 21.817], [2.402, 4.768, 18.99], [0.668, 10.163, 23.927], [10.497, 1.589, 23.574], [6.535, 1.652, 16.718], [0.948, 8.442, 21.874], [8.064, 7.224, 17.34], [10.264, 4.926, 23.442], [10.473, 7.224, 18.57], [5.914, 7.606, 18.898], [10.983, 4.465, 19.028], [2.843, 3.194, 20.193], [0.82, 5.046, 21.74], [3.756, 6.793, 23.812], [8.685, 4.741, 22.258], [3.346, 1.373, 19.221], [1.26, 3.252, 23.721], [9.13, 6.618, 23.902], [7.416, 10.197, 22.201], [2.818, 7.676, 15.26], [10.337, 9.65, 19.321], [6.107, 5.367, 21.812], [1.499, 8.385, 18.988], [6.225, 1.536, 21.966], [4.6, 8.638, 19.897], [4.9, 8.475, 23.323], [2.59, 3.248, 22.195], [6.658, 8.634, 16.549], [3.413, 8.502, 21.908], [2.301, 10.198, 22.278], [8.036, 0.132, 20.315], [4.952, 1.289, 23.575], [9.869, 1.174, 20.206], [2.458, 6.773, 19.984], [10.322, 8.268, 23.479], [1.07, 6.678, 23.783], [5.946, 8.679, 21.514], [3.49, 5.04, 21.968], [7.936, 4.72, 18.858], [6.478, 1.979, 24.583], [6.57, 5.843, 17.962], [2.657, 9.926, 20.1], [9.347, 3.198, 24.283], [7.626, 6.567, 22.385], [9.414, 4.794, 20.146], [8.736, 1.108, 22.854], [9.162, 2.893, 20.674], [5.019, 5.176, 23.477], [3.712, 6.363, 16.423], [7.568, 9.656, 18.014], [3.247, 8.146, 17.878], [5.274, 2.304, 18.841], [4.176, 3.253, 23.646], [1.144, 1.503, 19.224], [6.543, 4.449, 16.516], [4.525, 5.208, 18.125], [6.248, 7.005, 23.759], [3.43, 1.384, 22.054], [2.383, 6.702, 22.214], [5.093, 3.239, 17.042], [3.567, 10.35, 14.277], [6.708, 4.531, 24.263], [9.154, 1.395, 18.255], [2.998, 9.447, 16.149], [8.537, 6.831, 20.479], [8.817, 8.208, 19.027], [7.537, 3.046, 23.344], [1.006, 4.1, 14.267], [10.528, 6.885, 15.667], [8.98, 3.5, 16.427], [7.166, 9.773, 15.088], [5.775, 4.521, 13.505], [3.018, 3.078, 17.739], [4.98, 9.775, 16.488], [8.192, 0.07, 12.443], [10.501, 0.95, 13.711], [6.913, 0.959, 18.676], [5.544, 10.469, 12.978], [0.996, 9.322, 16.842], [11.06, 0.716, 17.51], [5.621, 0.699, 15.09], [1.983, 5.257, 16.96], [2.321, 3.47, 15.836], [3.907, 4.691, 15.364], [5.634, 6.931, 16.204]]}, "run_times": ["melt and quench of 2 cells with the learned potential PET-MAD, 64 runs (162 atoms): 2,123 to 4,220 s each on 4 vCPUs (AMD EPYC, Intel Xeon).", "r²SCAN relaxation, 127 runs (162 atoms): 100 to 1,238 s each on 16 vCPUs (AMD EPYC, Intel Xeon).", "HSE06 single point, 4 runs (162 atoms): 411 to 592 s each on 16 vCPUs (AMD EPYC)."]}